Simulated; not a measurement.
{"property": "binding energies and charge levels of a defect pair", "host": "zircon, ZrSiO₄", "formula": "ZrSiO4", "space_group": "I4_1/amd", "defect": "Y on a site of Zr next to Y on a site of Zr", "symbol": "Y_Zr–Y_Zr", "method": "The defects' values and the gaps are calculated by DFT, and not measured. The main ones are the hybrid HSE06's, with PBE0's and r²SCAN's beside them where those were obtained. The program is the DFT code (and for some runs version 0.2.0), a plane-wave PAW code, at 420 eV, with one mean-value k-point in each supercell. In every functional the cell is held at r²SCAN's lattice, and the host's sites and the distances between them are r²SCAN's. At each charge r²SCAN relaxed many starts in the small cell (sites, bonds made or broken, spins and random moves), and the best of those in the main cell. HSE06 then relaxed the best few at the charges that might be stable, with further starts where a carrier might settle on one atom. PBE0, whose gap is wider, relaxed HSE06's lowest states again. Charged cells have Kumagai and Oba's correction (Phys. Rev. B 89, 195205), by our own code, with the static permittivity. Band edges are the perfect crystal's in the same functional, a hybrid's from a coarse mesh plus r²SCAN's change to a fine one, and they aren't shifted to the measured gap. As a check of the size, r²SCAN's lowest structures were relaxed again in the large cell. There is no spin–orbit coupling, dispersion term or vibrational energy. Each run's spin is collinear and fixed. Open shells with no net spin were tried only on dangling bonds in a covalent crystal, or where some moments had turned over by themselves. Holes on separate anions were mostly tried only with parallel spins, so their net spin is undecided.", "known_error": "Against 60 measured levels of pairs, most of them in Si and none a deep one in an oxide, this method's HSE06 missed by 0.09 eV on average and by at most 0.42, so close levels or spins may be in the wrong order, and 14 of the 60 came out metastable or at or beyond a band's edge. Against 18 measured binding energies HSE06 missed by 0.21 eV on average and by at most 0.74, nearly always binding too strongly. Other functionals' values weren't checked against measurements. Levels in wide-gap oxides and nitrides are probably less sure, since they move with the share of exact exchange. The large cell moved about 95% of r²SCAN's levels and bindings by 0.09 eV or less, though it tends to move a layered host's further. Searching 61 defects again, with three times the random moves, found a lower state in HSE06 for 5 of them, by 0.2 to 0.5 eV, and at 7 of 183 stable charges.", "definitions": "The two parts are nearest neighbours of their kinds of site, and an interstitial lies beside its partner or on an atom beside it. A binding energy is the separate parts' energy less the pair's, so it's positive where they attract. At a fixed charge the parts share it in the cheapest way that their counted states allow, which may leave a hole (h⁺) or an electron (e⁻) to the crystal. At a given Fermi level each has its own stable charge, and electrons come and go at that level. A neutral defect is the lowest of its neutral state and its charged ones with their carriers given to the crystal, at the band's edge or self-trapped. Each charge has the lowest sites, shape and spin that were found for it, so a level may join states on unlike sites. Levels are thermodynamic. Stable charges, structures and unlabelled values are HSE06's. A level at or just beyond an edge is of a localised state, and may lie inside the real gap, above all where HSE06's is too narrow. Another functional's values are for the same charges, from its own valence band, and may lie outside its own gap. They're left out where no such state was obtained in it, or its lowest isn't counted. A state isn't counted if a carrier has over 30% of its weight spread on the far half of the atoms, so shallow, hydrogen-like levels are missing, and such a donor or acceptor shows as charged across the gap. Nor is one in which the host breaks down at an extreme charge, by joining its anions with more holes than the parts bring or by further atoms leaving their sites, though most that have a milder charge's shape do count, as do most pairs with v_O at +2. Such states weren't searched in full. A state's energy is its cell's less the perfect cell's, with its electrons exchanged at the valence band's top and no reservoir for its atoms. Its nearest atoms are in Å from its middle. An atom's moment is the spin in its share of the cell, which can be a neighbour's dangling bond's. A small v is a vacancy.", "notes_with_values_in_HSE06_unless_they_name_another_method": ["Some of these results are doubtful; see the notes after them."], "band_gap_eV": {"HSE06": 6.45, "PBE0": 7.23, "r2SCAN": 5.24}, "binding_energies": {"at_fixed_charge": [{"reaction": "Y_Zr(0) + Y_Zr(0) → Y_Zr–Y_Zr(0)", "binding_eV": {"HSE06": 0.36, "PBE0": 0.37}}, {"reaction": "Y_Zr(-1) + Y_Zr(0) → Y_Zr–Y_Zr(-1)", "binding_eV": {"HSE06": 0.13, "PBE0": 0.14}}, {"reaction": "Y_Zr(-1) + Y_Zr(-1) → Y_Zr–Y_Zr(-2)", "binding_eV": {"HSE06": -0.33, "PBE0": -0.33, "r2SCAN": -0.33, "r2SCAN_in_the_large_cell": -0.32}}], "by_fermi_level_in_HSE06": [{"fermi_level": "the valence band's top", "reaction": "Y_Zr(+1) + Y_Zr(+1) + 2 e⁻ → Y_Zr–Y_Zr(0)", "binding_eV": {"HSE06": 0.28}}, {"fermi_level": "mid-gap", "reaction": "Y_Zr(-1) + Y_Zr(-1) → Y_Zr–Y_Zr(-2)", "binding_eV": {"HSE06": -0.33}}, {"fermi_level": "the host's own trapped electron's", "reaction": "Y_Zr(-1) + Y_Zr(-1) → Y_Zr–Y_Zr(-2)", "binding_eV": {"HSE06": -0.33}}], "between_neutral_defects_in_HSE06": {"binding_eV": {"HSE06": 0.36}, "with_their_carriers_in_the_crystal": []}}, "stable_charges_in_HSE06": [0, -1, -2], "charge_transition_levels": [{"transition": "(0/-1)", "above_valence_band_eV": {"HSE06": 0.51, "PBE0": 0.89, "r2SCAN": 0.08, "r2SCAN_in_the_large_cell": 0.11}, "below_conduction_band_in_HSE06_eV": 5.95}, {"transition": "(-1/-2)", "above_valence_band_eV": {"HSE06": 0.75, "PBE0": 1.13, "r2SCAN": 0.34, "r2SCAN_in_the_large_cell": 0.34}, "below_conduction_band_in_HSE06_eV": 5.7}], "parts_alone": {"Y_Zr": {"stable_charges_in_HSE06": [1, 0, -1], "charge_transition_levels": [{"transition": "(+1/0)", "above_valence_band_eV": {"HSE06": 0.04, "PBE0": 0.41}, "below_conduction_band_in_HSE06_eV": 6.41}, {"transition": "(0/-1)", "above_valence_band_eV": {"HSE06": 0.29, "PBE0": 0.66}, "below_conduction_band_in_HSE06_eV": 6.17}]}}, "states": [{"method": "HSE06", "charge": 2, "stable_for_fermi_levels_eV": null, "net_spin_μB": 0, "structure": "One Y lies on an 8-fold site of Zr, with 8 O at 2.13 to 2.51 Å. One Y lies on an 8-fold site of Zr, with 8 O at 2.14 to 2.53 Å. Those two atoms are 3.96 Å apart. Its largest moments, in μB, are -0.80 on O, 0.79 on O, 0.72 on O and -0.69 on O. With opposed moments it may be a broken-symmetry stand-in, in which case the true spin state and the gaps to other spins may differ.", "energy_eV": {"HSE06": 676.423}, "of_which_Kumagai_Oba_correction_eV": 0.39}, {"method": "HSE06", "charge": 1, "stable_for_fermi_levels_eV": null, "net_spin_μB": 3, "structure": "One Y lies on an 8-fold site of Zr, with 8 O at 2.13 to 2.56 Å. One Y lies on an 8-fold site of Zr, with 8 O at 2.14 to 2.53 Å. Those two atoms are 3.95 Å apart. Its largest moments, in μB, are 0.78 on O, 0.78 on O, 0.51 on O and 0.37 on O.", "energy_eV": {"HSE06": 676.213}, "of_which_Kumagai_Oba_correction_eV": 0.099}, {"method": "HSE06", "charge": 0, "stable_for_fermi_levels_eV": [0.0, 0.51], "net_spin_μB": 2, "structure": "One Y lies on an 8-fold site of Zr, with 8 O at 2.14 to 2.47 Å. One Y lies on an 8-fold site of Zr, with 8 O at 2.14 to 2.47 Å. Those two atoms are 3.96 Å apart. Its largest moments, in μB, are 0.79 on O and 0.79 on O.", "energy_eV": {"HSE06": 676.204}, "of_which_Kumagai_Oba_correction_eV": 0, "nearest_atoms": ["Y -1.81 0.00 -0.80", "Y 1.81 0.00 0.80", "O 3.93 0.00 1.15", "O -3.93 0.00 -1.15", "O -1.60 -2.16 -0.32", "O 1.60 2.16 0.32", "O -1.59 2.15 -0.31", "O 1.59 -2.16 0.31", "O 1.65 -1.25 2.75", "O -1.65 1.25 -2.75", "O 1.66 1.26 2.75", "O -1.66 -1.25 -2.76", "O -3.00 0.00 1.25", "O 3.00 0.00 -1.25", "O -0.51 0.01 1.30", "O 0.51 -0.01 -1.30", "Si 1.65 0.00 3.78", "Si -1.65 0.00 -3.78"], "next_state_found": {"method": "HSE06", "higher_by_eV": {"HSE06": 0.01}, "net_spin_μB": 0, "structure": "One Y lies on an 8-fold site of Zr, with 8 O at 2.14 to 2.47 Å. One Y lies on an 8-fold site of Zr, with 8 O at 2.14 to 2.47 Å. Those two atoms are 3.96 Å apart. Its largest moments, in μB, are -0.79 on O and 0.79 on O. With opposed moments it may be a broken-symmetry stand-in, in which case the true spin state and the gaps to other spins may differ."}}, {"method": "HSE06", "charge": -1, "stable_for_fermi_levels_eV": [0.51, 0.75], "net_spin_μB": 1, "structure": "One Y lies on an 8-fold site of Zr, with 8 O at 2.22 to 2.47 Å. One Y lies on an 8-fold site of Zr, with 8 O at 2.17 to 2.39 Å. Those two atoms are 3.77 Å apart. Its largest moments, in μB, are 0.78 on O.", "energy_eV": {"HSE06": 676.711}, "of_which_Kumagai_Oba_correction_eV": 0.135, "nearest_atoms": ["Y -1.72 0.00 -0.77", "Y 1.72 0.00 0.77", "O 3.86 0.00 1.18", "O -3.92 0.00 -1.11", "O 0.46 0.00 -1.17", "O -1.67 -2.17 -0.28", "O -1.66 2.17 -0.27", "O 1.61 2.20 0.40", "O 1.60 -2.20 0.40", "O -1.72 -1.26 -2.73", "O -1.72 1.26 -2.73", "O -0.53 0.00 1.40", "O 2.95 0.00 -1.25", "O 1.61 -1.25 2.79", "O 1.61 1.26 2.79", "O -3.02 0.00 1.29", "Si -1.71 0.00 -3.74", "Si 1.66 0.00 -2.22"], "next_state_found": {"method": "HSE06", "higher_by_eV": {"HSE06": 0.07}, "net_spin_μB": 1, "structure": "One Y lies on an 8-fold site of Zr, with 8 O at 2.20 to 2.48 Å. One Y lies on an 8-fold site of Zr, with 8 O at 2.19 to 2.39 Å. Those two atoms are 3.73 Å apart. Its largest moments, in μB, are 0.61 on O and 0.19 on O."}}, {"method": "HSE06", "charge": -2, "stable_for_fermi_levels_eV": [0.75, 6.45], "net_spin_μB": 0, "structure": "One Y lies on an 8-fold site of Zr, with 8 O at 2.21 to 2.43 Å. One Y lies on an 8-fold site of Zr, with 8 O at 2.21 to 2.43 Å. Those two atoms are 3.61 Å apart.", "energy_eV": {"HSE06": 677.458}, "of_which_Kumagai_Oba_correction_eV": 0.515, "nearest_atoms": ["Y -1.65 0.00 -0.74", "Y 1.65 0.00 0.74", "O 0.50 0.00 -1.26", "O -0.50 0.00 1.26", "O -1.66 2.21 -0.36", "O 1.66 2.21 0.36", "O 1.66 -2.21 0.36", "O -1.67 -2.21 -0.36", "O 3.86 0.00 1.14", "O -3.86 0.00 -1.14", "O 1.68 -1.27 2.77", "O -1.68 1.27 -2.77", "O 1.68 1.27 2.77", "O -1.68 -1.27 -2.77", "O 2.99 0.00 -1.29", "O -2.99 0.00 1.29"]}], "search": {"charges_tried": [-4, -3, -2, -1, 0, 1, 2], "r2SCAN_relaxations_in_the_small_cell": 203, "r2SCAN_relaxations_in_the_main_cell": 22, "HSE06_relaxations": 36}, "host_crystal": {"lattice": "relaxed in r²SCAN", "primitive_cell_Å": ["3.3118 3.3118 2.9941", "-3.3118 -3.3118 2.9941", "3.3118 -3.3118 -2.9941"], "atoms_Å": ["Zr 0.0000 -1.6559 0.7485", "Zr 3.3118 -1.6559 2.2456", "Si 3.3118 -1.6559 -0.7485", "Si 0.0000 -1.6559 3.7426", "O 3.3118 -2.8747 -1.8211", "O 0.0000 -0.4371 4.8152", "O 1.2188 -1.6559 2.6700", "O 2.0930 -1.6559 0.3241", "O 0.0000 -3.7489 1.1729", "O 3.3118 0.4371 1.8211", "O -1.2188 -1.6559 2.6700", "O 4.5306 -1.6559 0.3241"], "static_permittivity_in_r2SCAN_xx_yy_zz": [12.6, 12.6, 11.9], "supercells": {"small": {"atoms": 96, "nearest_image_Å": 11.1}, "main": {"atoms": 180, "nearest_image_Å": 13.8, "matrix": [[-3, -2, -2], [2, 0, -1], [0, -1, 2]], "k_point": [0.23, -0.23, -0.25]}, "large": {"atoms": 360, "nearest_image_Å": 16}}}, "notes_on_the_results": {"notes_with_values_in_HSE06_unless_they_name_another_method": ["Y_Zr–Y_Zr(0) has another spin within 0.1 eV, so its spin is undecided.", "In HSE06 the host traps an electron by itself, 0.09 eV from the band's edge, so a further one that a defect holds no more than 0.05 eV deeper isn't counted."]}, "run_times": ["search of many r²SCAN relaxations, four at a time, in the small cell, 8 runs (96 atoms): 362 to 1,476 s each on 16 vCPUs (AMD EPYC).", "r²SCAN relaxation, in the main cell, 23 runs: 53 to 357 s each on 8 vCPUs (AMD EPYC).", "HSE06 band edges, in the primitive cell (12 atoms): 13 s on 32 vCPUs (AMD EPYC).", "r²SCAN band edges, in the primitive cell, 2 runs (12 atoms): 6 to 14 s each on 32 vCPUs (AMD EPYC).", "HSE06 relaxation, in the main cell, 37 runs: 6 to 772 s each on one H100.", "r²SCAN relaxation, in the large cell, 5 runs: 5 to 12 s each on one H100.", "PBE0 relaxation, in the main cell, 5 runs: 6 to 23 s each on one H100.", "PBE0 band edges, in the primitive cell (12 atoms): 22 s on 32 vCPUs (AMD EPYC)."]}